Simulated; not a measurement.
{"formula": "K3Cr(PO4)2", "space_group": "C2/m", "property": "magnetic ordering temperature, exchange couplings and magnons", "method": {"name": "r²SCAN+U (U = 1 eV on Cr) fit to collinear orders' energies, with a classical Monte Carlo", "program": "The DFT code and UppASD 6.0.2", "known_error": "On oxides and fluorides with a U it was mostly too low, and came within a quarter of the measured ordering temperature for 7 of 9 in our first test but only 1 of 11 in a second, where it gave 0.1 to 2 times the measured one, and it was far too high for a ferromagnetic iodide."}, "notes": ["The couplings are from the energies of collinear orders, with the relaxed crystal held. 10 runs were made, in cells of up to 28 atoms. The k-meshes have 24 to 36 points.", "They are fitted to E = −Σ J e·e over pairs of unit vectors, so a positive J favours parallel spins. There are 5 couplings, out to 9.4 Å, which take in those of longer bonds. The fit has no separate term for 3 bonds within that reach, the shortest at 9.00 Å, so their couplings are either missing or taken in by others. They have as many terms as there are energies, so nothing tests the fit.", "The Curie–Weiss temperature is much rougher than an ordering temperature, and can have the wrong sign where couplings compete.", "A coupling's neighbours are the number of such pairs that an atom of its first site has, on average.", "With the same couplings, quantum spins S would have mean-field and Curie–Weiss temperatures (S + 1)/S times as large as these classical ones.", "With a U the couplings and magnons may still be too strong. Classical spins order too low, which can hide that in the temperature.", "The remaining notes are on the crystal's structure and ground state.", "In our tests on oxides, the gap in r²SCAN with a U missed measured ones by 0.5 eV on average, and was about as often too wide as too narrow.", "r²SCAN+U can choose the wrong magnetic order, or give one to a crystal that really has none."], "caution": "Some of these results are doubtful; see the notes after them.", "values": {"neel_temperature_K": null, "mean_field_temperature_K": 11, "curie_weiss_temperature_K": -11, "model_keeps_the_order": true, "magnon_bandwidth_meV": 1.9, "fastest_magnon_speed_km_per_s": 1.5, "mean_spins_with_what_they_induce_μB": {"Cr": 3.0}, "chief_couplings": [{"pair": "Cr–Cr", "distance_Å": 5.23, "neighbours": 4, "spins": "half opposed", "J_meV": -0.01}, {"pair": "Cr–Cr", "distance_Å": 5.31, "neighbours": 2, "spins": "opposed", "J_meV": -1.39}, {"pair": "Cr–Cr", "distance_Å": 7.74, "neighbours": 2, "spins": "opposed", "J_meV": 0.0}, {"pair": "Cr–Cr", "distance_Å": 9.29, "neighbours": 4, "spins": "half opposed", "J_meV": 0.0}, {"pair": "Cr–Cr", "distance_Å": 9.38, "neighbours": 4, "spins": "parallel", "J_meV": 0.0}]}, "structure": {"cell": {"a": 9.001, "b": 5.31, "c": 7.736, "beta": 90.7}, "sites": [["K", "2a", 0, 0, 0], ["K", "4i", 0.3076, 0, 0.2311], ["Cr", "2c", 0, 0, 0.5], ["P", "4i", 0.3468, 0, 0.7021], ["O", "4i", 0.2127, 0, 0.5781], ["O", "4i", 0.2975, 0, 0.8895], ["O", "8j", 0.0551, 0.262, 0.3261]], "relaxed_in": "r²SCAN+U (U = 1 eV on Cr)", "starting_structure": "a calculated one, made by putting other elements into a structure from the Materials Project or the Crystallography Open Database and relaxing it with the learned potential PET-OMat"}, "ground_state": {"method": "r²SCAN+U", "program": "dft", "energy_above_hull_meV_per_atom": 0, "magnetic_order": "antiferromagnetic"}, "notes_on_the_results": {"notes": ["All of one atom's couplings add up to: Cr +2.79 meV. In such a sum each counts as positive where it favours this order. In the model, parallel spins lie 2.8 meV per spin above this order, with the structure held.", "In the model this order is stable against every small turn, so no spiral, canting or other order lies lower.", "In a classical Monte Carlo (UppASD) it orders at 0.58 K, against 11 K in mean field. Its couplings of over a twentieth of the strongest join the spins only into chains. The Monte Carlo's figure then rests on what little holds the order together, and on the shape of the sample that was simulated, so it isn't given as a value. Whether and where the real crystal orders would also depend on quantum fluctuations and on the anisotropy, which is left out.", "The magnons are from linear spin-wave theory without anisotropy. The long waves' speed in the slowest direction couldn't be settled."]}, "run_times": {"this_property": ["r²SCAN+U single point, 4 runs (28 atoms, spin-polarised): from 7 s (32 k-points) to 11 s (36 k-points) on 16 vCPUs, summing to 35 s.", "r²SCAN+U single point, 6 runs (28 atoms, 24 k-points, spin-polarised): 15 to 26 s each on 4 vCPUs (AMD EPYC), summing to 2.0 min.", "UppASD, classical Heisenberg Monte Carlo temperature scan with the model's ground state and spin waves (2 spins and 16 couplings per cell, supercells of some thousands of spins): 14 s on 16 vCPUs (Intel Xeon).", "Together these used 21 vCPU-minutes."]}}